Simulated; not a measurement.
{"formula": "MgIrZn2", "space_group": "Fm-3m", "property": "optical response and colour of a metal", "method": {"name": "r²SCAN", "program": "dft", "known_error": "In our tests on 21 metals, its reflectance near 633 nm missed the measured one by 4 percentage points in the median, but by 19 to 28 in copper, TiN and AuAl₂, and in an earlier test by 38 in VN."}, "notes": ["The spectrum is that of independent particles, without local fields or spin–orbit coupling. The free electrons' damping isn't calculated, but taken as 0.1 eV. The transitions between bands are smeared by 0.1 eV, and their lifetimes, which would smooth peaks and dips, are left out.", "A reflectance is a flat surface's at normal incidence, and the colour is that of its mirror reflection in daylight. They and ε are means over polarisations. The film is free-standing and has that mean ε, and the sunlight is AM1.5G. The sphere is far smaller than the wavelength, and a value for a range is a mean over photon energy.", "The lowest plasmon is taken as the first energy at which ε₁ rises through zero with an ε₂ under 2, or under 5 if that zero is sharp. The strongest peak of energy loss can lie far higher. Over 8 eV ε₁ often grazes zero, so the plasmon can be many eV wide, and another zero could have counted. Its energy hasn't been tested against measurement."], "caution": "The crystal's structure or ground state is in some doubt; see the notes after the results.", "values": {"unscreened_plasma_energy_of_free_electrons_eV": 7.27, "lowest_plasmon_eV": 12.83, "interband_onset_eV": null, "reflectance_percent": {"450 nm": 51, "550 nm": 57, "633 nm": 61, "650 nm": 61}, "permittivity_at_633_nm": {"ε1": -7.3, "ε2": 14}, "interband_ε2": {"0.5 eV": 16, "0.75 eV": 21, "1 eV": 27, "1.25 eV": 21, "1.5 eV": 12, "2 eV": 13, "3 eV": 9.0, "5 eV": 4.9}, "plasmonic_quality_−ε1/ε2_at_633_nm": 0.54, "colour_CIELAB": {"L*": 80, "a*": 1, "b*": 6, "C*": 6}, "sunlight_absorbed_by_an_opaque_piece_percent": 31, "daylight_through_a_10_nm_film_percent": 33, "absorption_of_a_small_sphere_in_water_um2_per_um3": {"400 to 700 nm": 23, "700 to 1350 nm": 4.6}, "mean_interband_ε2_from_800_to_2500_nm": 20}, "structure": {"cell": {"a": 6.132}, "sites": [["Mg", "4a", 0, 0, 0], ["Ir", "4b", 0.5, 0.5, 0.5], ["Zn", "8c", 0.25, 0.25, 0.25]], "relaxed_in": "r²SCAN", "starting_structure": "a calculated one from the Open Quantum Materials Database"}, "ground_state": {"method": "r²SCAN", "program": "dft", "energy_above_hull_meV_per_atom": 60, "magnetic_order": "none"}, "notes_on_the_results": {"notes": ["The mean ε₁ first rises through zero at 5.24 eV, but with an ε₂ of 4.6 that is too damped to count as a plasmon. With such a loss a zero counts only if its width is under a fifth of its energy, and this one's width is more than that energy. The lowest zero that is sharp, or has little loss, is the plasmon at 12.83 eV.", "Up to 8 eV, the mean ε₂ of the transitions between bands has local peaks of 27 at 1.0 eV and 16 at 6.6 eV. It is already over 1 at 0.3 eV, the lowest energy that is looked at, so no onset is given. A clear window, in which it stays under 1 just above the plasmon, is looked for only where the plasmon lies under 5 eV.", "Between 0.5 and 5 eV, a small sphere of it in water absorbs with its most prominent peak at 4.87 eV, where its cross-section for each volume is 78 μm² per μm³ and ε is −0.78 + 5.2i. The sphere's plasmon needs ε₁ near −3.5 and a small ε₂.", "The remaining notes are on the crystal's structure and ground state.", "Another structure of this formula, one from Alexandria in space group I4/mmm, lies 29 meV per atom below the crystal."]}, "run_times": {"this_property": ["r²SCAN single point with independent-particle optics (4 atoms, 1,024 k-points, 51 bands, k·p interpolation between the k-points): 30 s on 4 vCPUs (Intel Xeon)."]}}